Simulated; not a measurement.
{"title": "A matched pair for the selective deposition of HfO₂: HfCp(OMe)₃, with no inhibitor, on Cu(111) and on ZrO₂", "precursor": "HfCp(OMe)₃ [(cyclopentadienyl)trimethoxohafnium]", "series": ["Selective deposition: each precursor, with no inhibitor, on two surfaces. The first is bare Cu(111), and the second is hydroxylated monoclinic ZrO₂(-111), with 4.5 bridging OH per nm²", "Selective deposition: HfCp(OMe)₃ [(cyclopentadienyl)trimethoxohafnium], with no inhibitor, on two surfaces. The first is bare Cu(111), and the second is each member in turn"], "method": "Plane-wave PAW DFT, on periodic slabs. Learned potentials quenched any glass and proposed the poses and paths, and r²SCAN+rVV10 refined the lowest, so it gives the structures, bond lengths and charges. The other functionals' energies are single points on those structures, with hybrids only where the slab has a gap. A lower pose or path may exist, and only a few sorts of first reaction were searched.", "known_errors": "Such calculations failed our test of whether they predict a measured selectivity. A kinetic rule, which we fixed beforehand, turned their energies into a call of growth on one surface, on the other, or with no selectivity. It was right for 22 of 50 published cases (44%), where always saying “no selectivity” is right for 25. Of the 25 selective cases it got 6 and had 3 backwards, and it called 9 of the other 25 selective. Where all the functionals agreed it was right for 19 of 38. On 24 further cases it got 11, as does that same guess. This tests the slabs, the energies and that rule together, and says nothing of any one energy's accuracy. The simpler comparisons of rates that are given here weren't tested themselves, and neither they nor the methods' agreement should be read as a forecast of whether or where a film grows. Each surface is one small, ideal patch, which is taken to stay as it is. A rate is that of the most reactive site that was found, however scarce, so a face with few such sites can seem as reactive as one with many. Steps, grain boundaries, dirt, later reactions, the precursor's decomposition in the gas and the growth of nuclei are left out, so a ratio of first steps' rates isn't a film's selectivity. This method's transition states missed our check against measurements: r²SCAN+rVV10 put 18 of 19, mostly of small molecules on silicon and metals, lower against the gas than experiments do, and was off by 0.38 eV on average (76% of their mean size, or 3.7 decades in a rate at 250 °C), and rev-vdW-DF2 by 0.30 eV (59%). A second check judged r²SCAN+rVV10's mean errors by pass marks that we fixed beforehand. Its measurements are mostly of small molecules, and its desorptions mostly of weakly bound ones, near 200 K. The 55 free-energy barriers to desorption from metals were 22% off, mostly too high, which passes, but is no better than guessing one value for all (rev-vdW-DF2 was 30% off, mostly too low, and misses). Without Au and Ag r²SCAN+rVV10's error is 32%, which would miss. The 31 on bare oxides and graphite were 18% off, which passes (rev-vdW-DF2 was 29% off, and misses). The 20 prefactors of desorption were 1.5 decades off, mostly too high, which only just passes, but is no better than guessing one value for all. The 16 free-energy barriers to a first reaction on metals were 26% off, mostly too low, which misses (rev-vdW-DF2 was 26% off, mostly too low, and misses). The 14 free-energy barriers to a layer's decomposition on metals were 51% off, mostly too high, which misses, and is no better than guessing one value for all (rev-vdW-DF2 was 50% off, and misses). The worst was four times too high, in a perfect layer that left its fragments no free site, and 3 more layers gave no value. The 10 chances that a precursor reacts at a collision were 4.2 decades off, too high in 8, which misses, and is no better than guessing one value for all (rev-vdW-DF2 was 4.0 decades off, too high in 8, and misses). About half of those references are our estimates from the dose that saturates a face, whereas the calculation is for its best site. The 12 chances that H₂ or CH₄ reacts at a collision with a metal were 1.6 decades off, too high in 12, which passes (rev-vdW-DF2 was 1.0 decades off, too high in 10, and passes). The 43 full layers' densities were 27% off, which misses. On metals the outcome was right for 42 of 43 molecules that react on heating, and 18 of 27 that leave whole, which misses. Another 5 of its slowest cases hadn't ended. No rate was checked for a precursor of Mo, Ru or Hf, on a native oxide, or for any precursor on a layer.", "definitions": "Energies are electronic ones, in eV, with no zero-point term. A binding energy, a top and a reaction energy count from the surface and the molecule apart, and are negative where they lie lower. A reaction's top is its highest saddle, or what stands in for one, and its products may lie higher still. Its barrier is that top above the whole molecule's bound state, as it's given. No barrier was searched between that state and the gas or a path's start, so the desorption barrier is taken as the binding's size. A reaction's values are those of the site where its path was followed, and its product may lie lower at another. A table of the fastest reaction's rates takes each method's own fastest at each temperature. A star marks what is bound to the surface, and ·H a molecule or ligand that has taken up a hydrogen.", "rates": {"about": "Rates are by transition-state theory, from each named method's energies on r²SCAN+rVV10's structures, with a value for each temperature. The spread is the range of the methods' logarithms. rev-vdW-DF2 and optB88-vdW are close kin, so their agreement shows little. Gases are ideal, with their translation, rigid rotation, symmetry number and spin. Calculated vibrations are r²SCAN+rVV10's harmonic ones, of the whole molecule and of the surface's light atoms that it engages. A small imaginary one counts as real, and any under 50 cm⁻¹ is raised to that. Every site is taken to cover 0.2 nm², to match the calculated one, to ignore its neighbours and to trap each molecule that strikes it while it's empty. Desorption follows from that by detailed balance. “At once” marks a constant over kT/h, about 10¹³ s⁻¹, where this theory fails and no spread is given. A reaction's rate is how fast an unreacted site is converted for good, if that were its only reaction. A product can fall back until its by-product leaves, or until a further step uses it up, which is assumed to take a second. Only the time that a site spends unreacted is counted, so a rate can exceed that step's. An H atom that splits off an arriving molecule on a metal is assumed not to return. The rate includes the wait for a molecule, so it can't exceed the collisions, and methods that all reach that limit may still differ on the barrier. Tunnelling, other conformers and a weakly bound molecule's free gliding are left out, so the spread isn't the whole error. These are single steps on an ideal face, and not rates of growth.", "celsius": [150, 250, 350], "pressures_Pa": {"precursor": 10}}, "surfaces": {"Cu(111)": {"is": "bare Cu(111)", "work_function_eV": {"r²SCAN+rVV10": 4.93}}, "ZrO₂": {"is": "hydroxylated monoclinic ZrO₂(-111), with 4.5 bridging OH per nm²", "note": "Every OH bridges two Zr, whereas half of those on the like face of HfO₂ are terminal, so the two differ in their sites as well as their cation.", "slab's_band_edges_from_the_vacuum_eV": {"r²SCAN+rVV10": {"highest_filled": -6.52, "lowest_empty": -2.09}, "HSE06-D3(BJ)": {"highest_filled": -7.22, "lowest_empty": -1.67}}}}, "precursor_on_the_clean_surfaces": {"Cu(111)": {"cell": "0.88 nm², 64 atoms before the gas, 4×4 k-points and 540 eV", "whole_molecule": {"held_by": "2 bonds between its Hf and the face's Cu and 2 bonds between its O and the face's Cu", "shortest_distances_Å": {"its Hf to the face's Cu": 2.89, "its O to the face's Cu": 2.01}, "its_most_stretched_bond": "Hf–O, by 8%", "bader_charge_of_the_bound_molecule_e": -0.11, "binding_energy_eV": {"r²SCAN+rVV10": -1.34, "rev-vdW-DF2": -0.82, "optB88-vdW": -1.05, "spread": "0.52 eV (39%)"}, "vibrations": "calculated", "desorption": {"log10_prefactor_per_second_at_250_C": 20.2, "log10_rate_constant_per_second": {"r²SCAN+rVV10": [5.1, 8.0, 10.0], "rev-vdW-DF2": [11.3, 13.0, "at once"], "optB88-vdW": [8.6, 10.8, 12.3], "spread": [6.2, 5.0, null]}}}, "fastest_reaction_by_r²SCAN+rVV10_at_250_C": {"equation": "HfCp(OMe)₃ → Hf(OMe)₃* + C₅H₅*", "doubts": ["Some of these results are doubtful; see the notes after them."], "sort": "scission of its Hf–C₅H₅ bond", "lengths_at_its_top_Å": {"Hf–C, parting": 3.68}, "bader_charge_of_the_gas's_atoms_at_its_end_e": 0.06, "barrier_eV": {"r²SCAN+rVV10": 0.76, "rev-vdW-DF2": 0.79, "optB88-vdW": 0.84, "spread": "0.08 eV (11%)"}, "top_eV": {"r²SCAN+rVV10": -0.57, "rev-vdW-DF2": -0.03, "optB88-vdW": -0.21, "spread": "0.54 eV (95%)"}, "reaction_energy_eV": {"r²SCAN+rVV10": -1.65, "rev-vdW-DF2": -1.14, "optB88-vdW": -1.29, "spread": "0.51 eV (31%)"}, "vibrations": "calculated", "log10_prefactor_per_second_at_250_C": 12.6, "notes_on_the_results": {"doubts": ["On its path the molecule comes near its periodic image, so the values include that contact."]}}, "log10_rate_of_the_fastest_reaction_per_site_per_second": {"r²SCAN+rVV10": [3.0, 1.6, -0.4], "rev-vdW-DF2": [-3.5, -3.6, -4.5], "optB88-vdW": [-1.3, -1.9, -3.3], "spread": [6.5, 5.2, 4.1]}, "other_reactions": [{"equation": "HfCp(OMe)₃ → Hf(C₅H₅)(OMe)₂* + OMe*", "doubts": ["Some of these results are doubtful; see the notes after them."], "r²SCAN+rVV10": {"top_eV": -0.75, "reaction_energy_eV": -1.08}, "notes_on_the_results": {"doubts": ["At 250 °C its product mostly falls back.", "On its path the molecule comes near its periodic image, so the values include that contact.", "Its reaction energy is that of a lower form of the product, to which no way was calculated."]}}, {"equation": "HfCp(OMe)₃ → C₈H₁₃HfO₃* + H*, by C–H scission", "doubts": ["Some of these results are doubtful; see the notes after them."], "r²SCAN+rVV10": {"top_eV": -0.17, "reaction_energy_eV": -1.22}, "notes_on_the_results": {"doubts": ["On its path the molecule comes near its periodic image, so the values include that contact.", "Its reaction energy is that of a lower form of the product, to which no way was calculated."]}}]}, "ZrO₂": {"cell": "1.33 nm², 126 atoms before the gas, 1×1 k-points and 540 eV", "doubts": ["Some of these results are doubtful; see the notes after them."], "whole_molecule": {"held_by": "2 bonds between its O and the face's Zr, 2 bonds between its Hf and the face's O and 1 hydrogen bond between its O and the face's H", "shortest_distances_Å": {"its O to the face's Zr": 2.21, "its Hf to the face's O": 2.19, "its O to the face's H": 1.53}, "its_most_stretched_bond": "Hf–O, by 9%", "bader_charge_of_the_bound_molecule_e": 0.01, "binding_energy_eV": {"r²SCAN+rVV10": -3.55, "rev-vdW-DF2": -2.98, "optB88-vdW": -3.3, "HSE06-D3(BJ)": -3.74, "ωB97M-V": -3.74, "spread": "0.76 eV (21%)"}, "vibrations": "calculated", "desorption": {"log10_prefactor_per_second_at_250_C": 23.8, "log10_rate_constant_per_second": {"r²SCAN+rVV10": [-17.1, -9.3, -4.0], "rev-vdW-DF2": [-10.3, -3.8, 0.7], "optB88-vdW": [-14.2, -6.9, -2.0], "HSE06-D3(BJ)": [-19.5, -11.2, -5.6], "ωB97M-V": [-19.4, -11.1, -5.5], "spread": [9.2, 7.4, 6.3]}}}, "fastest_reaction_by_r²SCAN+rVV10_at_250_C": {"equation": "O–H* + HfCp(OMe)₃ → O–Hf(OMe)₃* + CpH", "sort": "exchange of its C₅H₅ with the face's O–H", "lengths_at_its_top_Å": {"O–H, parting": 1.34, "H–C, forming": 1.32, "Hf–O, forming": 1.99}, "barrier_eV": {"r²SCAN+rVV10": 0.88, "rev-vdW-DF2": 0.73, "optB88-vdW": 0.72, "HSE06-D3(BJ)": 0.83, "ωB97M-V": 1.13, "spread": "0.41 eV (47%)"}, "top_eV": {"r²SCAN+rVV10": -2.66, "rev-vdW-DF2": -2.24, "optB88-vdW": -2.58, "HSE06-D3(BJ)": -2.91, "ωB97M-V": -2.61, "spread": "0.67 eV (25%)"}, "reaction_energy_with_the_by_product_in_the_gas_eV": {"r²SCAN+rVV10": -2.55, "rev-vdW-DF2": -2.26, "optB88-vdW": -2.51, "HSE06-D3(BJ)": -2.82, "ωB97M-V": -2.67, "spread": "0.56 eV (22%)"}, "desorption_barrier_of_the_by_product_eV": {"r²SCAN+rVV10": 0.69, "rev-vdW-DF2": 0.59, "optB88-vdW": 0.75, "HSE06-D3(BJ)": 0.81, "ωB97M-V": 0.73, "spread": "0.22 eV (32%)"}, "vibrations": "calculated", "log10_prefactor_per_second_at_250_C": 14.3}, "log10_rate_of_the_fastest_reaction_per_site_per_second": {"r²SCAN+rVV10": [4.1, 4.1, 4.1], "rev-vdW-DF2": [4.1, 4.1, 4.1], "optB88-vdW": [4.1, 4.1, 4.1], "HSE06-D3(BJ)": [4.1, 4.1, 4.1], "ωB97M-V": [2.5, 4.0, 4.1], "spread": [1.6, 0.1, 0.0]}, "other_reactions": [{"equation": "O–H* + HfCp(OMe)₃ → O–Hf(C₅H₅)(OMe)₂* + MeOH", "doubts": ["Its top is the highest structure on the lowest way through all that DFT's search calculated, and may be no true saddle."], "r²SCAN+rVV10": {"top_eV": -2.65, "reaction_energy_with_the_by_product_in_the_gas_eV": -2.56}}, {"equation": "HfCp(OMe)₃ → Hf(C₅H₅)(OMe)₂* + OMe*", "doubts": ["Its top is the highest structure on the lowest way through all that DFT's search calculated, and may be no true saddle."], "r²SCAN+rVV10": {"top_eV": -2.65, "reaction_energy_eV": -3.41}, "notes_on_the_results": {"doubts": ["At 250 °C its product mostly falls back."]}}], "notes_on_the_results": {"doubts": ["The face has rearranged under the bound molecule, in that 1 of its Zr–O bonds parted. The binding includes that, and no barrier to it was searched for."]}}}, "comparison": {"about": "These are calculated steps on ideal slabs, and no forecast of whether or where a film grows, even where the methods agree. A rule that we built on such steps called 22 of 50 published cases of selective deposition rightly (44%), where always saying “no selectivity” gets 25. What follows comes from the same states as the rates above. The precursor's uptake is how often an empty site gains it for at least a second. Where the bound molecule stays that long, every collision is assumed to count, less any that a calculated saddle before that state turns back. Otherwise it's the collisions times the chance of its likeliest reaction that leaves its central atom there. It has a range where a product can fall back or carry that atom off, or where the whole molecule, if it ignored its neighbours, would fill most sites but leaves within a second, as the further step that uses that state up takes a second or no time. Where r²SCAN+rVV10 has a by-product leave within that second, its calculated exit is the further step, and gives no range.", "log10_of_the_precursor's_uptake_on_Cu(111)_over_that_on_ZrO₂": {"r²SCAN+rVV10": [-1.2, "-2.5 to -1.4", "-4.4 to -2.4"], "rev-vdW-DF2": [-7.6, -7.7, "-8.5 to -7.1"], "optB88-vdW": ["-5.4 to -4.4", -6.0, "-7.3 to -5.5"], "spread": [6.4, 6.3, 4.7]}, "at_250_C": "By r²SCAN+rVV10, on Cu(111) the precursor is taken up by reacting (HfCp(OMe)₃ → Hf(OMe)₃* + C₅H₅*), at about 10^2 s⁻¹, or at about 10^3 s⁻¹ if the product of another path (HfCp(OMe)₃ → Hf(C₅H₅)(OMe)₂* + OMe*), which can fall back, is used up at once. On ZrO₂ the precursor binds by 3.5 eV and stays, and is assumed to be taken up at every collision, which is an upper limit, as any barrier on its way in is left out. On ZrO₂ the face has to rearrange to reach its bound state. Its calculated uptake is at least tenfold faster on ZrO₂ by all 3 methods. It's over 1 s⁻¹ on both by r²SCAN+rVV10."}, "run_times": {"about": "Measured hours of all the calculations that this pair draws on, most of which other records share. A card is a GPU.", "programs": ["dft", "dft", "PET-MAD-S 1.6.0", "dft-python", "simple-dftd3 1.7"], "r²SCAN+rVV10": {"core_hours": 1646.06}, "rev-vdW-DF2": {"core_hours": 72.67}, "optB88-vdW": {"core_hours": 64.15}, "HSE06-D3(BJ)": {"core_hours": 79.22, "card_hours": 0.01}, "ωB97M-V": {"core_hours": 289.12, "card_hours": 0.02}, "searches, and other runs": {"core_hours": 354.58, "card_hours": 0.14}}}